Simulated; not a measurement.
{"formula": "RbRhH4", "space_group": "P-1", "property": "band gap", "method": {"name": "HSE06, without phonons or spin–orbit coupling, but for the values that name the coupling", "program": "dft", "known_error": "In our tests on 13 compounds of Ru, Rh or Os without moments, to which it gave under 2.3 eV, HSE06's gap was always wider than the measured one, by 0.35 eV on average."}, "notes": ["HSE06's band edges were sought on its k-mesh, at points where the ground state's bands lie at or near their edges, and where its own levels pointed to a narrower gap. So a place that symmetry doesn't fix is usually taken from those bands, and is only rough.", "Coordinates of k are in the reciprocal axes of the conventional cell."], "caution": "The crystal's structure or ground state is in some doubt; see the notes after the results.", "structure": {"cell": {"a": 4.764, "b": 6.026, "c": 6.759, "alpha": 111.77, "beta": 110.56, "gamma": 91.23}, "sites": [["Rb", "2i", 0.0835, 0.1788, 0.3424], ["Rh", "2i", 0.3014, 0.5878, 0.0971], ["H", "2i", -0.0215, 0.7041, 0.0309], ["H", "2i", 0.2675, 0.6624, 0.3359], ["H", "2i", 0.3701, 0.5239, 0.8233], ["H", "2i", 0.481, 0.1613, 0.7871]], "relaxed_in": "r²SCAN", "starting_structure": "a calculated one from the Alexandria database"}, "values": {"band_gap_eV": 2.4, "gap_type": "indirect", "valence_top_at": "near k = (0.4, 0.19, 0.04)", "conduction_bottom_at": "near k = (0.32, −0.43, 0.21)", "least_direct_gap_eV": 2.49, "least_direct_gap_at": "near k = (0.35, −0.45, 0.18)", "band_gap_with_spin_orbit_eV": 2.41}, "ground_state": {"method": "r²SCAN", "program": "dft", "energy_above_hull_meV_per_atom": 27, "band_gap_eV": 1.29, "magnetic_order": "none"}, "notes_on_the_results": {"notes": ["The gap with spin–orbit coupling is HSE06's, plus the 0.01 eV that the coupling adds to the gap in r²SCAN on this structure.", "The remaining notes are on the crystal's structure and ground state.", "The crystal's relaxation moved far from the starting structure."]}, "run_times": {"this_property": ["HSE06 single point with band energies (12 atoms, 96 k-points, bands at 6 k-points): 13 s on 16 vCPUs (AMD EPYC).", "r²SCAN+SOC single point with band energies (12 atoms, 64 k-points, with a search for the band edges over many further k-points): 9 s on 16 vCPUs (AMD EPYC).", "Together these used 5.9 vCPU-minutes.", "Of these, the runs added for a study of the band edges with spin–orbit coupling (methods run: r²SCAN+SOC) used 2.4 vCPU-minutes.", "A calculation may also rest on runs that weren't added for it."]}}